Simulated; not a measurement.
{"formula": "Ca2CoFeO6", "space_group": "P-1", "property": "band gap", "method": {"name": "HSE06, without phonons or spin–orbit coupling", "program": "dft", "known_error": "In our tests on 44 magnetic insulators of 3d metals, HSE06 missed the measured gap, mostly an edge of absorption, by 0.7 eV on average, and was usually too wide."}, "notes": ["The least direct gap is taken within one spin.", "HSE06's band edges were sought on its k-mesh, at points where the ground state's bands lie at or near their edges, and where its own levels pointed to a narrower gap. So a place that symmetry doesn't fix is usually taken from those bands, and is only rough.", "HSE06 can hold up moments and open a false gap in a compound that is really a metal, as many with one d electron or a mixed valence are.", "Coordinates of k are in the reciprocal axes of the conventional cell.", "The remaining notes are on the crystal's structure and ground state.", "r²SCAN+U can choose the wrong magnetic order, or give one to a crystal that really has none."], "caution": "The crystal's structure or ground state is in some doubt; see the notes after the results.", "structure": {"cell": {"a": 5.254, "b": 5.286, "c": 5.315, "alpha": 119.42, "beta": 90.86, "gamma": 118.76}, "sites": [["Ca", "2i", 0.2574, 0.5081, 0.7584], ["Co", "1a", 0, 0, 0], ["Fe", "1f", 0.5, 0, 0.5], ["O", "2i", 0.1822, 0.9254, 0.6655], ["O", "2i", 0.2896, 0.0078, 0.2065], ["O", "2i", 0.2957, 0.5172, 0.214]], "relaxed_in": "r²SCAN+U (U = 2.3 eV on Co and 2.5 eV on Fe)", "starting_structure": "a calculated one from the Alexandria database"}, "values": {"band_gap_eV": 0.16, "gap_type": "indirect", "valence_top_at": "zone-boundary point k = (0, 0, 0.5)", "conduction_bottom_at": "near k = (0.4, −0.4, 0.4)", "least_direct_gap_eV": 0.73, "least_direct_gap_at": "zone-boundary point k = (0, 0.5, −0.5)", "sizes_of_the_largest_moments_within_atomic_spheres_μB": {"Fe": 3.03, "Co": 2.85, "O": 0.14}}, "ground_state": {"method": "r²SCAN+U", "program": "dft", "energy_above_hull_meV_per_atom": 62, "band_gap_eV": 0.0, "magnetic_order": "ferromagnetic", "kind_of_order_is_decided_in_this_method": false}, "notes_on_the_results": {"notes": ["Both edges belong to the majority spin.", "The remaining notes are on the crystal's structure and ground state.", "The magnetic order is undecided, since the lowest states are too close to rank with confidence.", "The crystal comes out as a metal with its U, which suits insulators: a U favours moments, and an order of charges or orbitals that would open a gap can be missed."]}, "run_times": {"this_property": ["HSE06 single point with band energies, 3 runs (10 atoms, 5×5×5 k-mesh, spin-polarised): from 45 s (bands at 13 k-points) to 51 s (bands at 7 k-points) on 16 vCPUs, summing to 2.4 min.", "PBEsol+U single point, 6 runs (10 atoms, 3×3×3 k-mesh, spin-polarised): 6 to 10 s each on 4 vCPUs (AMD EPYC), summing to 44 s.", "PBEsol+U search for the lowest filling of the orbitals (10 atoms, 3×3×3 k-mesh, spin-polarised, light settings): 63 s on 4 vCPUs (AMD EPYC).", "Together these used 45 vCPU-minutes."]}}